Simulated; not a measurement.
{"formula": "K2CoV2O7", "space_group": "P-42_1m", "property": "relaxed structure and formation energy", "method": {"name": "r²SCAN+U (U = 2.3 eV on Co and 1 eV on V)", "program": "dft", "known_error": "On oxides and halides with a U in our tests, it missed measured formation enthalpies by 0.03 eV per atom and volumes by 1% on average. Its competing phases and elements may have used any of our builds. Put on one zero, their energies agreed within 0.13 meV per atom in nine of ten, but about one magnetic run in fifty ended in another state."}, "notes": ["A learned potential took the relaxation's first steps, and DFT finished it. No distortion of lower symmetry was looked for, except any that an order of spins or orbitals brings, so the crystal may be unstable against one.", "The hull is built from a list of measured and predicted phases of these elements, in the same method. Most of those were relaxed by a learned potential and then loosely by DFT, which in a few left the potential's cell as it was.", "The energies of the metals with a U, and of O₂, F₂ and Cl₂, each have a shift that is fitted to measured formation enthalpies.", "A label such as O1 counts that element's sites, in the structure's order.", "The formation energy is relative to bcc K, Co's fitted energy, V's fitted energy and O₂'s fitted energy.", "Our list of phases has no other structure of this formula, so none was compared.", "In our tests on oxides, the gap in r²SCAN with a U missed measured ones by 0.5 eV on average, and was about as often too wide as too narrow.", "r²SCAN+U can choose the wrong magnetic order, or give one to a crystal that really has none."], "caution": "Some of these results are doubtful; see the notes after them.", "values": {"formation_energy_eV_per_atom": -2.262, "energy_above_hull_meV_per_atom": 0, "band_gap_eV": 2.74, "gap_is_direct": false, "least_direct_gap_eV": 2.78, "density_g_per_cm3": 2.92, "volume_Å3_per_atom": 16.61, "magnetic_order": "ferromagnetic", "kind_of_order_is_decided_in_this_method": false, "net_moment_μB_per_formula_unit": 3.0, "dimensions_of_bonding": 3, "is_polar": false, "nearest_neighbours_Å": {"V–O": 1.65, "Co–O": 1.95, "K–O": 2.75}, "neighbours": {"K": "8 O at 2.75 to 3.13 Å", "Co": "4 O at 1.95 Å [CoO₄ tetrahedron, angles 104 to 121°]", "V": "4 O (1 at 1.65, 2 at 1.71 and 1 at 1.80 Å) [VO₄ tetrahedron, angles 106 to 113°]", "O1": "2 V at 1.80 Å (142° apart) and 2 K at 2.75 Å", "O2": "1 V at 1.65 Å and 3 K (1 at 2.75 and 2 at 2.93 Å)", "O3": "1 V at 1.71 Å, 1 Co at 1.95 Å (V–O–Co 126°) and 2 K at 2.77 and 3.13 Å"}, "shortest_distances_of_other_pairs_Å": {"Co–V": 3.27, "K–V": 3.4, "V–V": 3.41, "K–K": 3.84}, "lowest_mixture_of_other_formulas": [{"formula": "K5V3O10", "space_group": "P4_12_12", "share_of_atoms": 0.5, "formation_energy_eV_per_atom": -2.408, "structure_is_from": "the Materials Project"}, {"formula": "Co3V2O8", "space_group": "Cmce", "share_of_atoms": 0.361, "formation_energy_eV_per_atom": -1.917, "structure_is_from": "the Materials Project"}, {"formula": "KVO3", "space_group": "Pbcm", "share_of_atoms": 0.139, "formation_energy_eV_per_atom": -2.426, "structure_is_from": "the Materials Project"}], "energy_above_that_mixture_meV_per_atom": -29}, "structure": {"cell": {"a": 8.454, "c": 5.577}, "sites": [["K", "4e", 0.1606, 0.6606, 0.4907], ["Co", "2a", 0, 0, 0], ["V", "4e", 0.3576, 0.8576, 0.0513], ["O", "2c", 0, 0.5, 0.8432], ["O", "4e", 0.3545, 0.8545, 0.756], ["O", "8f", 0.089, 0.1796, 0.8276]], "relaxed_in": "r²SCAN+U (U = 2.3 eV on Co and 1 eV on V)", "before_relaxation": {"source": "a calculated one from the Materials Project", "space_group": "P-42_1m", "cell": {"a": 8.586, "c": 5.713}, "sites": [["K", "4e", 0.1622, 0.6622, 0.4912], ["Co", "2a", 0, 0, 0], ["V", "4e", 0.3576, 0.8576, 0.0497], ["O", "2c", 0, 0.5, 0.8433], ["O", "4e", 0.3549, 0.8549, 0.7556], ["O", "8f", 0.0892, 0.1783, 0.8312]]}}, "notes_on_the_results": {"notes": ["Another state ties with parallel spins, which are shown by convention.", "The lowest orders that were compared lie within 1 meV per magnetic atom of each other, so in this method the crystal would order only below about 10 K, if at all, unless other pairs of spins couple more strongly.", "Through its 4 O, Co shares corners with 4 V. Through its 4 O, V shares corners with 2 Co and 1 V (V–O–V 142°). That count leaves out K.", "The relaxed crystal is itself among the listed phases, one from the Materials Project, and the Materials Project or the COD lists a sample in its space group.", "The magnetic order is undecided, since the lowest states are too close to rank with confidence.", "Occupations of the d shells' natural orbitals, out of 1 for each spin, with U = 2.3 eV on Co and 1 eV on V: Co, majority 0.99 × 5 and minority 0.98 × 2, 0.12, 0.09 × 2; V, majority 0.37, 0.36, 0.32, 0.30 × 2 and minority 0.37, 0.34, 0.32, 0.30 × 2.", "The electrons with a U may settle in several states, and this is the lowest that a search found in this cell.", "The band gap is indirect, from Γ to a point near k = (0.24, 0.24, 0.5). Both edges of the gap belong to the minority spin. The least direct gap within one spin lies at a point near k = (0.25, 0.25, 0.5). Here k is in the reciprocal axes of the conventional cell."]}, "run_times": {"relaxation_and_ground_state": ["The learned potential PET-OMat, first guess at the structure, which DFT may not use (24 atoms): 8 s on 4 vCPUs (Intel Xeon).", "r²SCAN+U single point, 9 runs (24 atoms, spin-polarised): from 23 s (16 k-points, light settings) to 50 s (24 k-points) on 4 vCPUs (AMD EPYC), summing to 5.1 min.", "r²SCAN+U single point, 7 runs (spin-polarised): from 22 s (48 atoms, 16 k-points, light settings) to 42 s (48 atoms, 64 k-points) on 16 vCPUs (AMD EPYC), summing to 3.2 min.", "r²SCAN+U search for the lowest filling of the orbitals, 2 runs (24 atoms, 8 k-points, spin-polarised, light settings): 31 s to 2.6 min each on 4 vCPUs (AMD EPYC).", "r²SCAN+U relaxation (24 atoms, 24 k-points, spin-polarised, 7 steps): 31 s on 16 vCPUs (AMD EPYC).", "r²SCAN+U single point (24 atoms, 24 k-points, light settings): 35 s on 4 vCPUs (AMD EPYC).", "r²SCAN+U single point with band energies, 2 runs (24 atoms, 128 k-points, spin-polarised): 37 s (bands at 24 k-points) and 74 s (bands at 46 k-points) on 16 vCPUs (AMD EPYC).", "Together these used 2.1 vCPU-hours."]}}